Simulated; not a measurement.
{"formula": "Mg5TeSe4", "space_group": "I-4m2", "property": "barrier to an ion's migration", "of": {"ion": "Mg", "charge": 2, "mechanism": "vacancy", "path": "the easiest that leads in all three directions"}, "method": {"name": "r²SCAN+rVV10 in a supercell, on paths from nudged elastic bands in the learned potential PET-MAD", "program": "The DFT code, with UPET 0.3.1 and ASE 3.30 for the paths", "known_error": "For doubly charged ions in crystals without moments we have compared only four barriers with measurements, which plain r²SCAN missed by 0.1 to 0.3 eV, three of them too low."}, "notes": ["The barrier is the least energy, above the lowest form of one isolated vacancy, at which the hops that were found join into one network in three directions. The energy to make the vacancy, its binding to other defects, and zero-point motion are left out.", "The supercell has 90 atoms and repeats every 12.8 Å, with the crystal's lattice held. The vacancy is made by removing Mg²⁺, against a uniform background charge, so no polaron goes with it.", "The potential's own figures and the neighbours at the saddle come from structures that the learned potential PET-MAD relaxed and DFT didn't. The potential was trained on r²SCAN, and has no notion of charge.", "An element's sites are numbered in the order in which the structure lists them.", "The search follows a limited number of forms and hops, and can miss a lower path.", "Fixed settings of the search for hops, unless a run says otherwise: BFGS relaxes the defect's forms to 0.015 eV/Å or for 150 steps, whichever comes first. Each hop is first relaxed halfway along, in up to 5 of the roomiest ways past the atoms in between. Only hops that may bear on a barrier, and a few more, get a band, by one of those ways. Another way gets one only if its middle lies below that band's top, so a lower way can be missed. A band starts with 5 to 9 images between its ends, and has springs of 1 eV/Å² and the improved tangent. FIRE moves it to 0.3 eV/Å or for 25 steps, and then, with its top image climbing and looser limits for the others, to 0.04 eV/Å or for 80 steps. A band that passes a resting place is split there. A top image that hasn't settled is then moved on its own, by BFGS. A hop is given up if its ends relax to other places, if over 0.12 eV/Å is left on its top image, or if an atom jumps over 2.2 Å between images. In a larger cell BFGS relaxes each form and saddle to 0.01 eV/Å or for 110 steps, with a saddle kept from moving along its unstable mode, or along its band if none is found. It counts as lost there if its fastest atom's distance to one of its 4 nearest neighbours changes by over 0.3 Å. Any band still running 120 minutes into the search is stopped, and so is any relaxation at 180 minutes.", "Fixed settings of the denser bands in PET-MAD: up to 12 hops that still have no saddle, and may decide the easiest path or the barrier that was asked for, get such bands from two starts, and keep the lower. Those have 7 to 35 images between their ends, whatever number the run has set, and springs of 5 eV/Å². FIRE moves them whole for up to 250 steps, and only then do their top images climb, by BFGS. They are given up 220 minutes into the search, and in this potential the search's other two limits on time are 180 minutes longer than usual.", "Fixed settings of DFT's correction of a hop: it takes up to 10 quasi-Newton steps, which start from the potential's force constants and move no atom over 0.2 Å. They end once the next is predicted to change the energy by under 0.02 eV, or 0.06 after the last that is allowed, and that change is added. A saddle whose first forces reach 0.15 eV/Å (rms) is also tested by a step off it, if any step is left.", "The values leave out spin–orbit coupling.", "The remaining notes are on the crystal's structure and ground state.", "The gap in r²SCAN+rVV10 is typically 20 to 30% too narrow, by our tests."], "caution": "Some of these results are doubtful; see the notes after them.", "values": {"barrier_in_all_three_directions_eV": 0.86, "hops_calculated_in_DFT": [{"between": "Mg2 and Mg2", "length_Å": 4.58, "saddle_above_the_lowest_form_eV": 0.64}, {"between": "Mg2 and Mg3", "length_Å": 4.19, "saddle_above_the_lowest_form_eV": 0.84}, {"between": "Mg3 and Mg1", "length_Å": 4.17, "saddle_above_the_lowest_form_eV": 0.86}], "neighbours_of_the_moving_ion": {"at_the_limiting_saddle": "3 Se at 2.45 to 2.80 Å, 2 more Se at 2.88 to 2.93 Å and 2 Mg at 3.36 Å", "nearest_other_atom_there": "Se at 3.91 Å", "nearest_Se_there_had_they_not_moved": "2.18 to 3.00 Å", "nearest_Se_when_it_is_on_its_lattice_site": "4 at 2.58 Å"}, "by_the_learned_potential_alone": {"barrier_in_all_three_directions_without_size_correction_eV": 1.09, "energies_along_the_limiting_hop_without_size_correction_eV": [0.39, 0.59, 0.94, 1.06, 1.09, 1.08, 0.97, 0.61, 0.42], "limiting_hop_bows_by_Å": 0.7}}, "structure": {"cell": {"a": 4.274, "c": 29.988}, "sites": [["Mg", "2a", 0, 0, 0], ["Mg", "4e", 0, 0, 0.1925], ["Mg", "4e", 0, 0, 0.4041], ["Te", "2c", 0, 0.5, 0.25], ["Se", "4f", 0, 0.5, 0.048], ["Se", "4f", 0, 0.5, 0.6441]], "relaxed_in": "r²SCAN+rVV10", "starting_structure": "a calculated one, made by putting other elements into a structure from the Materials Project or the Crystallography Open Database and relaxing it with the learned potential PET-OMat"}, "ground_state": {"method": "r²SCAN+rVV10", "program": "dft", "energy_above_hull_meV_per_atom": 30, "magnetic_order": "none"}, "notes_on_the_results": {"notes": ["As the potential relaxes it in this supercell, without DFT, the vacancy is lowest at Mg2. It is 0.39 eV higher at Mg3 and 0.42 eV higher at Mg1.", "For the saddle, DFT's energy is that of a structure which the potential relaxed and DFT didn't, since DFT's forces on it were already small.", "The barrier isn't corrected for the strain between the defect and its periodic copies, which is often worth 0.1 eV. The potential's correction, from a cell of 180 atoms (17.5 Å), wasn't applied, since the potential misses r²SCAN+rVV10's energy for a form or saddle here by over 0.2 eV. The potential's own barrier is about the same in both cells, at 1.09 and 1.05 eV.", "On the potential's vacancy and saddle, r²SCAN+rVV10 found forces of 0.06 eV/Å (rms). Relaxing the vacancy in r²SCAN+rVV10 moved atoms by up to 0.06 Å. That took 1 step for the vacancy.", "Of 13 candidate hops, the potential has a finished band for 9. With no correction for the cell's size, it has the limiting hop's top at 1.09 eV. The lowest hops that this calculation left to the potential are one from Mg2 to Mg2, of 4.27 Å along a, with its top at 0.69 eV; another from Mg2 to Mg2, of 4.27 Å along a, at 0.81 eV; one from Mg3 to Mg3, of 4.27 Å along a, at 1.37 eV. Those with no finished band include one from Mg3 to Mg3, of 4.27 Å along a, whose roughly relaxed middle lies at 1.49 eV.", "The easiest path, which crosses the crystal along a, or along a like direction in a separate row, takes 0.42 eV with a size correction, by a calculation that rests partly on structures which only the potential relaxed.", "In the supercell the potential has 0.69 eV for the saddle that limits its own easiest path, and on the same structures, with no atom moved, a second potential, PET-OMat, has 0.51 eV."]}, "run_times": {"this_property": ["The learned potential PET-MAD, relaxations and nudged elastic bands for a vacancy's hops, then single points of the smaller cell in PET-OMat (89 atoms, at least 9 paths, minima and saddles relaxed again with 179 atoms): 11 min on 16 vCPUs (Intel Xeon).", "The learned potential PET-MAD, finite-difference Hessian to precondition DFT's steps, 4 runs (89 atoms): 63 to 72 s each on 4 vCPUs (Intel Xeon), summing to 4.5 min.", "r²SCAN+rVV10 single point, 7 runs (89 atoms, 1 k-point, charged cell): 28 to 51 s each on 16 vCPUs (Intel Xeon), summing to 4.0 min.", "Together these used 4.2 vCPU-hours."]}}